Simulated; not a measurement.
{"formula": "Ta2C", "space_group": "P-3m1", "property": "electron–phonon coupling and superconductivity", "method": {"name": "Harmonic phonons and their coupling to the electrons by linear response in PBEsol, with spin–orbit coupling, and then the isotropic Eliashberg equations, with an assumed μ* of 0.13, the conventional value (arXiv:cond-mat/9604124), which we take at the phonons' root mean square energy", "program": "dft", "known_error": "In our tests on 11 heavy superconductors it gave 0.4 to 3.4 times the measured transition temperatures, and typically 0.8 times."}, "notes": ["The mesh of phonons stands for a supercell 12 Å wide. The electrons' smearing of 0.4 eV, with which the phonons were calculated, can hide a weak charge-density wave.", "A transition temperature of zero means that none was found down to 0.1 K.", "It's in PBEsol since the DFT code's linear response in r²SCAN doesn't take spin–orbit coupling."], "caution": "Some of these results are doubtful; see the notes after them.", "structure": {"cell": {"a": 3.11, "c": 4.943}, "sites": [["Ta", "2d", "1/3", "2/3", 0.2534], ["C", "1a", 0, 0, 0]], "relaxed_in": "r²SCAN", "starting_structure": "a measured one from the Crystallography Open Database"}, "values": {"electron_phonon_coupling_lambda": 0.16, "lambda_by_the_element_that_moves": {"Ta": 0.13, "C": 0.03}, "three_lowest_branches_share_of_lambda_percent": 49, "most_strongly_coupled_share_of_the_zone_that_gives_half_of_lambda_percent": 22, "superconducting_temperature_K": 0.0, "superconducting_temperature_at_other_mu_star_K": {"0.10": 0, "0.16": 0}, "superconducting_temperature_anisotropic_K": 0.0, "sommerfeld_coefficient_with_phonon_enhancement_mJ_per_K2_per_mol_of_formula_units": 1.7, "states_of_both_spins_at_fermi_level_per_eV_per_atom": 0.21, "plasma_energy_eV": 2.5, "root_mean_square_fermi_speed_1e6_m_per_s": 0.4, "coupling_weighted_logarithmic_mean_phonon_energy_meV": 20, "coupling_weighted_root_mean_square_phonon_energy_meV": 36, "lambda_times_mean_square_phonon_energy_meV2": 210, "phonon_energy_below_which_half_of_lambda_lies_meV": 18, "highest_phonon_energy_meV": 86}, "measured": ["Measured: superconducting temperature 3.26 K."], "ground_state": {"method": "r²SCAN", "program": "dft", "energy_above_hull_meV_per_atom": 0, "magnetic_order": "none"}, "notes_on_the_results": {"notes": ["The values aren't for the structure given, but for the one to which it relaxes again in PBEsol without spin–orbit coupling, where its volume is 1.4% smaller.", "With an eighth of the points on the mesh for the Fermi surface, λ comes out 7% lower. That is usually mostly the coarser mesh's own error, and no error bar. The density of states on the mesh for the Fermi surface is 3% below the converged one, so λ is probably about as much too low. The phonons' own mesh wasn't refined. The phonons were calculated directly at only some of the wavevectors that would double the primitive cell, so an instability there could be missed. They are only interpolated at q = (0, 0, 0.5) and q = (0.5, 0, 0.5) in the reciprocal axes of the cell that is given.", "The remaining notes are on the crystal's structure and ground state.", "Learned potentials relaxed some other structures of this formula and put them higher, and DFT didn't calculate them, so one may still be lower."]}, "run_times": {"this_property": ["PBEsol single point (3 atoms, 288 k-points): 3 s on 4 vCPUs (AMD EPYC).", "PBEsol relaxation (3 atoms, 1,125 k-points, 6 steps): 6 s on 4 vCPUs (AMD EPYC).", "PBEsol relaxation (3 atoms, 6,174 k-points, 5 steps): 6 s on 16 vCPUs (AMD EPYC).", "PBEsol+SOC DFPT electron–phonon coupling with its ground state, Boltzmann resistivity and Eliashberg equations (3 atoms, 972 k-points, 36-point q-mesh, 18,432-point fine k- and q-mesh): 42 min on 60 vCPUs (Intel Xeon).", "Together these used 42 vCPU-hours."]}}